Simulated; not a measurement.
{"formula": "Pt3Cu4", "space_group": "R-3", "property": "relaxed structure and formation energy", "method": {"name": "r²SCAN", "program": "our DFT code", "known_error": "On alloys and other crystals with few anions or none in our tests, it missed measured formation enthalpies by 0.05 eV per atom and volumes by 1.5% on average. Its competing phases and elements may have used any of our builds. Put on one zero, their energies agreed within 0.13 meV per atom in nine of ten, but about one magnetic run in fifty ended in another state."}, "notes": ["A learned potential took the relaxation's first steps, and DFT finished it. No distortion of lower symmetry was looked for, except any that an order of spins or orbitals brings, so the crystal may be unstable against one.", "The values with spin–orbit coupling rest on a further run, with no atom moved. All the others leave it out. In our tests on six compounds, our DFT code and VASP differed by 0.01 eV per atom on average in the coupling's effect on the formation energy.", "The hull is built from a list of measured and predicted phases of these elements, in the same method. Most of those were relaxed by a learned potential and then loosely by DFT, which in a few left the potential's cell as it was.", "In our tests the cohesive energies of 22 transition metals missed by 0.4 eV per atom on average, and a compound carries its elements' errors in proportion.", "The states at the Fermi level are averaged over about 0.1 eV.", "A label such as Cu1 counts that element's sites, in the structure's order.", "The formation energy is relative to fcc Pt and fcc Cu.", "Our list of phases has no other structure of this formula, so none was compared."], "structure": {"cell": {"a": 11.113, "c": 5.158}, "sites": [["Pt", "18f", 0.0475, 0.2392, 0.1585], ["Cu", "3a", 0, 0, 0], ["Cu", "3b", 0, 0, 0.5], ["Cu", "18f", 0.0452, 0.2304, 0.6576]], "relaxed_in": "r²SCAN", "before_relaxation": {"source": "a calculated one from the Alexandria database", "space_group": "R-3", "cell": {"a": 11.233, "c": 5.224}, "sites": [["Pt", "18f", 0.0474, 0.2396, 0.1571], ["Cu", "3a", 0, 0, 0], ["Cu", "3b", 0, 0, 0.5], ["Cu", "18f", 0.045, 0.23, 0.6567]]}}, "values": {"formation_energy_eV_per_atom": -0.137, "energy_above_hull_meV_per_atom": 40, "cohesive_energy_eV_per_atom": 4.8, "band_gap_eV": 0.0, "states_at_fermi_level_per_eV_per_atom": 0.59, "unenhanced_sommerfeld_coefficient_mJ_per_K2_per_mol_of_atoms": 1.39, "density_g_per_cm3": 15.16, "volume_Å3_per_atom": 13.14, "magnetic_order": "none", "formation_energy_with_spin_orbit_eV_per_atom": -0.126, "band_gap_with_spin_orbit_eV": 0.0, "states_at_fermi_level_with_spin_orbit_per_eV_per_atom": 0.47, "dimensions_of_bonding": 3, "is_polar": false, "nearest_neighbours_Å": {"Cu–Cu": 2.49, "Pt–Cu": 2.57}, "neighbours": {"Pt": "8 Cu at 2.57 to 2.64 Å and 5 Pt (2 at 2.94, 2 at 2.95 and 1 at 3.02 Å) [1 more Cu at 3.01 Å]", "Cu1": "6 Pt at 2.57 Å and 8 Cu (2 at 2.58 and 6 at 2.94 Å)", "Cu2": "8 Cu (6 at 2.49 and 2 at 2.58 Å) [cube]", "Cu3": "4 Cu (1 at 2.49, 2 at 2.86 and 1 at 2.94 Å) and 7 Pt at 2.57 to 2.64 Å"}, "lowest_mixture_of_other_formulas": [{"formula": "PtCu", "space_group": "R-3m", "share_of_atoms": 0.714, "formation_energy_eV_per_atom": -0.184, "structure_is_from": "the Materials Project"}, {"formula": "PtCu3", "space_group": "Pm-3m", "share_of_atoms": 0.286, "formation_energy_eV_per_atom": -0.158, "structure_is_from": "the Materials Project"}], "energy_above_that_mixture_meV_per_atom": 40}, "notes_on_the_results": {"notes": ["The relaxed crystal is itself among the listed phases, one from Alexandria.", "No lower state came from starting with parallel spins."]}, "run_times": {"relaxation_and_ground_state": ["The learned potential PET-MAD, first guess at the structure, which DFT may not use (14 atoms): 10 s on 4 vCPUs (Intel Xeon).", "Our DFT code, r²SCAN single point, 2 runs (14 atoms): 18 s (175 k-points, light settings) and 22 s (56 k-points, spin-polarised) on 4 vCPUs (Intel Xeon).", "Our DFT code, r²SCAN single point, 3 runs (14 atoms): from 10 s (175 k-points, spin-polarised, light settings) to 16 s (490 k-points) on 16 vCPUs (Intel Xeon), summing to 41 s.", "Our DFT code, r²SCAN relaxation (14 atoms, 250 k-points, 5 steps): 13 s on 16 vCPUs (Intel Xeon).", "Our DFT code, r²SCAN single point with band energies (14 atoms, 288 k-points, bands at 192 k-points): 28 s on 16 vCPUs (Intel Xeon).", "Our DFT code, r²SCAN single point with density of states (14 atoms, 112 k-points, 896-point k-mesh for the density of states): 15 s on 16 vCPUs (Intel Xeon).", "Our DFT code, r²SCAN+SOC single point with density of states (14 atoms, 112 k-points, 896-point k-mesh for the density of states): 83 s on 16 vCPUs (Intel Xeon).", "Together these used 51 vCPU-minutes."]}}